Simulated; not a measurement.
{"formula": "CaMgSnO4", "space_group": "Imma", "property": "lattice thermal conductivity", "of": {"temperature_K": 300}, "method": {"name": "the phonons' Boltzmann equation with three-phonon, four-phonon and isotope scattering, and wave-like tunnelling between branches, on forces from r²SCAN", "program": "The DFT code, phono3py 4.13 and FourPhonon 1.3, with our own scripts for the force constants", "known_error": "In our test of r²SCAN near 300 K on 44 crystals that are bonded in three dimensions, it lay typically 13% above single crystals' measured values and 50% above polycrystals', and one in ten was off by a factor of 2."}, "notes": ["The crystal is taken as perfectly ordered, and any mixing of its elements on one kind of site, as in a solid solution, would usually lower the conductivity, and greatly if their masses differ widely.", "The conductivity is a mean over directions, for the perfect lattice as it is at 0 K, whether or not that survives to this temperature.", "The force constants were fitted to the forces in 100 randomly displaced supercells, with Born charges found by perturbation theory with r²SCAN.", "The strongest bonds set the cubic forces' share, which says little of a loosely held atom.", "The carriers' medians are weighted by the heat that each mode carries, and that of the free path needn't be the product of the other two. These medians follow whichever modes still carry the heat, so more scattering can raise them.", "Branches are counted from the lowest at each wavevector.", "The phonons' mesh has 630 wavevectors, and a listed mode's share of the heat is that of all its equivalent wavevectors together. The modes nearest Γ also stand for the longer waves that the mesh misses, so their shares, and those of the lowest frequencies, depend on the mesh.", "Tunnelling between branches is in the conductivity, and is left out of the shares of the heat and of the medians.", "An element's sites are numbered in the order in which the structure lists them.", "Wavevectors q are in the reciprocal axes of the conventional cell.", "The values leave out spin–orbit coupling.", "The remaining notes are on the crystal's structure and ground state.", "The gap in r²SCAN is typically 20 to 30% too narrow, by our tests."], "values": {"conductivity_W_per_m_K": 7.9, "conductivity_by_axis_W_per_m_K": {"a": 6.5, "b": 11, "c": 6.5}, "isotopically_pure_conductivity_W_per_m_K": 8.0, "conductivity_in_100_nm_grains_W_per_m_K": 5.4, "conductivity_by_axis_within_one_100_nm_grain_W_per_m_K": {"a": 4.3, "b": 7.3, "c": 4.5}, "frequency_below_which_heat_is_carried_in_100_nm_grains_cm-1": {"50%": 87, "90%": 242}, "percent_of_heat_by_the_lowest_three_branches_in_100_nm_grains": 65, "lattice_thermal_diffusivity_mm2_per_s": 3.2, "isochoric_heat_capacity_MJ_per_m3_K": 2.46, "heat_carriers": {"median_free_path_nm": 37, "median_speed_km_per_s": 3.5, "median_lifetime_ps": 9.8, "percent_of_heat_capacity_that_carries_half_the_heat": 1.1}, "frequency_below_which_heat_is_carried_cm-1": {"50%": 72, "90%": 205}, "percent_of_heat_by_frequency_cm-1": {"0 to 50": 27, "50 to 100": 43, "100 to 150": 10, "150 to 200": 9, "200 to 250": 4, "250 to 300": 2, "over 300": 5}, "percent_of_heat_by_branch": {"1": 22, "2": 29, "3": 25, "4": 2, "5": 4, "6": 2, "7 to 42": 15}, "modes_that_carry_the_most_heat": [{"branch": 3, "at": "q = (0, 1/7, 0)", "equivalent_wavevectors": 2, "frequency_cm-1": 54, "speed_km_per_s": 7.1, "lifetime_ps": 44, "percent_of_heat": 4.5}, {"branch": 3, "at": "q = (1/9, 1/7, 0)", "equivalent_wavevectors": 4, "frequency_cm-1": 59, "speed_km_per_s": 6.6, "lifetime_ps": 21, "percent_of_heat": 2.9}, {"branch": 3, "at": "q = (1/9, 0, 0)", "equivalent_wavevectors": 2, "frequency_cm-1": 37, "speed_km_per_s": 6.2, "lifetime_ps": 48, "percent_of_heat": 2.6}, {"branch": 2, "at": "q = (1/9, 1/7, 1/5)", "equivalent_wavevectors": 8, "frequency_cm-1": 47, "speed_km_per_s": 3.9, "lifetime_ps": 28, "percent_of_heat": 2.4}, {"branch": 1, "at": "q = (1/9, 1/7, 0)", "equivalent_wavevectors": 4, "frequency_cm-1": 35, "speed_km_per_s": 4.1, "lifetime_ps": 40, "percent_of_heat": 2.1}, {"branch": 3, "at": "q = (1/9, 1/7, 1/5)", "equivalent_wavevectors": 8, "frequency_cm-1": 77, "speed_km_per_s": 5.9, "lifetime_ps": 10, "percent_of_heat": 2.0}, {"branch": 3, "at": "q = (0, 1/7, 1/5)", "equivalent_wavevectors": 4, "frequency_cm-1": 72, "speed_km_per_s": 6.7, "lifetime_ps": 13, "percent_of_heat": 1.9}, {"branch": 3, "at": "q = (1/9, 0, 1/5)", "equivalent_wavevectors": 4, "frequency_cm-1": 61, "speed_km_per_s": 6.2, "lifetime_ps": 15, "percent_of_heat": 1.8}], "heat_capacity_weighted_anharmonic_linewidth_percent_of_frequency": 2.0, "cubic_forces_at_classical_thermal_displacements_percent_of_harmonic": 16, "four_phonon_percent_of_heat_carrying_phonons_scattering": 3, "tunnelling_percent_of_conductivity": 6}, "structure": {"cell": {"a": 6.365, "b": 6.393, "c": 9.001}, "sites": [["Ca", "4e", 0, 0.25, 0.6356], ["Mg", "4c", 0.25, 0.25, 0.25], ["Sn", "4a", 0, 0, 0], ["O", "8h", 0, 0.0309, 0.2253], ["O", "8i", 0.2171, 0.25, 0.0088]], "relaxed_in": "r²SCAN", "starting_structure": "a calculated one from the Alexandria database"}, "ground_state": {"method": "r²SCAN", "program": "dft", "energy_above_hull_meV_per_atom": 68, "magnetic_order": "none"}, "notes_on_the_results": {"notes": ["The conductivity would be 3% higher without four-phonon scattering, and 1% lower in the relaxation-time approximation.", "Our own correction for the longest sound waves, which phono3py's mesh samples poorly, gives 12% of the conductivity.", "The grains' walls are taken to scatter every phonon. The conductivity in grains includes 0.47 W/(m K) of tunnelling, which was calculated again with the walls' scattering added to the modes' widths. The values by axis within one grain include tunnelling.", "Tunnelling isn't calculated again for the mean values without four-phonon scattering and with one isotope of each element, but is held at 0.46 W/(m K).", "By the fitted force constants, the lowest optical mode at Γ is 130 cm⁻¹, moving the atoms mostly along a, with 85% of its kinetic energy on Sn; and the lowest mode of the waves that double the cell, at q = (1/2, 0, 1/2), is 61 cm⁻¹, with 59% of its kinetic energy on Sn, 24% on O (12% on O2 and 12% on O1) and 12% on Ca. A mode can be low because its atoms are heavy, so these shares needn't show which atom is held most loosely.", "A separate calculation of its harmonic spectrum, by frozen waves, found no imaginary mode at its own wavevectors."]}, "run_times": {"this_property": ["Drawing of randomly displaced supercells: 2 s on 4 vCPUs (AMD EPYC).", "r²SCAN single point, 38 runs: from 8 s (42 atoms, 4 k-points) to 18 s (56 atoms, 4 k-points) on 4 vCPUs (AMD EPYC), summing to 9.0 min.", "r²SCAN single point, 66 runs: from 6 s (70 atoms, 4 k-points) to 37 s (70 atoms, 2×2×2 k-mesh) on 16 vCPUs, summing to 10 min.", "r²SCAN DFPT permittivity and Born charges with their ground state (14 atoms, 48 k-points, further k-points of its own for the field's response): 10 s on 16 vCPUs (AMD EPYC).", "phono3py and FourPhonon, phonon Boltzmann transport with three-phonon scattering and randomly sampled four-phonon processes, after a fit of force constants to given forces (14 atoms, 630 three-phonon q-points): 5.3 min on 16 vCPUs (AMD EPYC).", "Together these used 4.8 vCPU-hours."]}}